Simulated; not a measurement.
{"formula": "Ca2(OH)2IBr", "space_group": "Cm", "property": "refractive index and optical absorption", "method": {"name": "r²SCAN by independent particles, moved to HSE06's gap, without excitons, local fields, phonons or spin–orbit coupling", "program": "dft", "known_error": "In our tests on 54 crystals with direct gaps over 1.2 eV, it missed the refractive index measured below the gap by 3% on average, while Abbe numbers were about a quarter too high, and absorption near the edge was often only half the measured."}, "notes": ["Local fields would lower the index and the absorption most for light polarised perpendicular to its layers. In our tests on four layered semiconductors, that index less the one within the layers was 0.2 to 0.6 too high, so a large birefringence may be half the real one, and a small one many times too small or of the wrong sign. If p, d or f levels of I form a band edge, spin–orbit coupling mixes them, which can shrink the spread between polarisations.", "The remaining notes are on the crystal's structure and ground state.", "The gap in r²SCAN is typically 20 to 30% too narrow, by our tests.", "With spin–orbit coupling a gap in r²SCAN is usually too narrow, so it needn't be nearer the real one than the gap without."], "caution": "Some of these results are doubtful; see the notes after them.", "structure": {"cell": {"a": 12.087, "b": 4.051, "c": 6.929, "beta": 108.93}, "sites": [["Ca", "2a", 0, 0, 0], ["Ca", "2a", 0.441, 0, 0.5583], ["O", "2a", 0.5535, 0, 0.8974], ["O", "2a", 0.8806, 0, 0.657], ["H", "2a", 0.6372, 0, 0.9256], ["H", "2a", 0.7972, 0, 0.6321], ["I", "2a", 0.309, 0, 0.081], ["Br", "2a", 0.1039, 0, 0.4568]], "relaxed_in": "r²SCAN", "starting_structure": "a calculated one from the Open Quantum Materials Database"}, "values": {"refractive_index_at_long_wavelengths": 1.79, "electronic_permittivity": 3.19, "refractive_index_at_589_nm": 1.82, "refractive_index_at_589_nm_by_polarisation": {"at 9° from c": 1.8, "nearly perpendicular to the bc plane": 1.83, "along b": 1.83}, "birefringence_at_long_wavelengths": 0.024, "birefringence_at_589_nm": 0.028, "abbe_number": 32, "onset_of_direct_absorption_at_1_per_μm_eV": 5.21, "onset_above_band_gap_eV": 0.33, "onset_of_direct_absorption_at_10_per_μm_eV": 6.1, "direct_absorption_at_589_nm_per_μm": 0, "efficiency_of_an_ideal_solar_cell_0.5_μm_thick_by_direct_absorption_percent": 0.0}, "ground_state": {"method": "r²SCAN", "program": "dft", "energy_above_hull_meV_per_atom": 6, "magnetic_order": "none"}, "notes_on_the_results": {"notes": ["Every transition is moved up by 0.44 eV, which makes the least direct gap 4.88 eV, as in HSE06. That is also its band gap.", "The transition across r²SCAN's least direct gap, at Γ, is allowed: its Kane energy 2|p|²/m is 1.51 eV, as a mean over polarisations.", "Direct absorption that is under 1 per μm, but can still matter in a thick piece, begins at the least direct gap of 4.88 eV.", "Some polarisation reaches 1 per μm at 4.92 eV, and at 5.82 eV all of them do, a spread of 0.90 eV. The first polarisation lies along b and the last at 17° from a, 90° apart.", "Up to 12 eV, the mean ε₂, smoothed by 0.1 eV, has a peak of 5.9 at 7.4 eV.", "Spin–orbit coupling, which is left out, narrows the least direct gap by 0.12 eV, and may move the onsets by as much.", "The onsets share the error of HSE06's gap. In our tests on crystals other than halides to which it gave 4 to 6 eV, HSE06 missed 14 measured band gaps by 0.4 eV on average, nearly always too narrow, and 28 edges of absorption by as much, either way.", "The remaining notes are on the crystal's structure and ground state.", "The crystal's relaxation moved far from the starting structure."]}, "run_times": {"this_property": ["HSE06 single point with band energies (8 atoms, 36 k-points, bands at 2 k-points): 8 s on 16 vCPUs (AMD EPYC).", "r²SCAN single point with independent-particle optics (8 atoms, 108 k-points, 71 bands, k·p interpolation between the k-points): 70 s on 4 vCPUs (Intel Xeon).", "r²SCAN single point with independent-particle optics (8 atoms, 108 k-points, 1 k-point for the optics, 27 empty bands): 29 s on 4 vCPUs (Intel Xeon).", "Together these used 8.7 vCPU-minutes."]}}